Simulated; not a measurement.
{"subject": "Diffusion of one Mo adatom on TiN(111), with a full layer of NH in the places of the next N", "series": ["Adatoms on TiN(111), with a full layer of NH in the places of the next N, in which the adatom changes"], "substrate": "The cell has Ti₄₈H₁₂N₄₈O₁₂ and one adatom, in 10.35 × 10.35 Å at 120°, and is 25.9 Å high. The slab was cut from the bulk crystal, with 7 atomic layers, of which 4 are Ti. The lowest 3 are held at the bulk's places. A held layer of O covers its back. Its lattice constants are r²SCAN+rVV10's. The full, ordered layer is an idealised ending. The clean slab was relaxed in each semilocal method, also from one random shake, which found nothing lower by over 0.02 eV.", "method": {"r²SCAN+rVV10": "Plane-wave PAW in the DFT code, with a cutoff of 570 eV (the middle of a smooth one), 3 × 3 k-points centred on Γ, Gaussian smearing of 0.15 eV extrapolated to zero, and a dipole correction. Spin is collinear, with a free moment. Each site and saddle is converged to 0.03 eV/Å on DFT's own forces, and each saddle's DFT curvature along its path is negative or nearly zero, unless a doubt says otherwise. Forces had an SCF tolerance of 1e-6 eV an atom, which is looser than the default. Each energy had the default, and the program's search for lower electronic states.", "rev-vdW-DF2": "Converged in the same way in the same cell, with a cutoff of 510 eV. r²SCAN+rVV10's points didn't give its barriers, so it had a search of its own, from those paths.", "RPBE": "Converged in the same way in the same cell, with a cutoff of 510 eV. Its points began at r²SCAN+rVV10's, and it had no search of its own for other sites or paths.", "search": "The learned potential PET-MAD-S v1.6.0, corrected to this case's 103 r²SCAN+rVV10 points, proposed the structures. From 6 unlike places it found 6 sites and traced 26 paths between sites. Exchange with the surface's atoms isn't covered. Every energy here is DFT's, but which sites a saddle joins, and the stability of each point in other directions, rest on that corrected potential. Two uncorrected potentials also relaxed starts on and between the surface's caps, and gave no new low site.", "left_out": "The energies have no zero-point or thermal part, and no spin–orbit coupling. The cell is neutral, and the surface has no defects but those named."}, "known_errors": ["Against 87 measured barriers on flat faces, mostly of metals, r²SCAN+rVV10's median error is 26% (0.08 eV), more often too high than too low, which misses our mark of 20%. Between cases that share an adatom or a substrate and differ by over 0.1 eV, it has the right order in 169 of 186 pairs, with a mean error of 47% of the mean difference. The measurements have errors too, and those of different laboratories sometimes differ severalfold. Only 9 of them aren't on metals (Ge(001), Si(001), TiO2(110), graphene), and there the median error is 31% (0.09 eV), or 26% in PBEsol.", "Against 26 measured adsorption energies of metal atoms, nearly all on metals, r²SCAN+rVV10's median error is 26% (0.53 eV; always guessing the measured median gives 15%), and it binds too strongly in 21. That misses our mark of 10%.", "A harder search from other starts, begun on another potential, was made for 19 random cases of this sort (4 slower ones, on the less symmetric faces above all, had not ended, and may do worse). It changed 1 of 18 barriers by over 0.03 eV (+0.12 eV), and 3 more had a value in only one of the searches. Rearranged structures are only met by chance, and it met one over 0.1 eV below the usual search's lowest in 4 of those cases. In one its lowest site was 0.1 eV (3%) lower.", "Thicker or wider slabs of this sort weren't tried with an adatom."], "meanings": "An adsorption energy is from the clean slab and the free atom, and is negative where the atom binds. A barrier for hopping is the highest saddle on the lowest route that was found from the adatom's lowest site to a copy of it, less that site's energy. A structure counts as rearranged, and not as a site, if an atom of the slab has left its place, or if the adatom lies over 2 Å below where it would touch the slab from above (by covalent radii). Hydrogen isn't counted in that height, and at a site the hydrogens may have turned, and one may have left its atom, by up to 4.2 Å.", "doubts": ["Some of these results are doubtful; see the notes after them."], "energies_eV": {"barrier for hopping, in the easiest direction": {"r²SCAN+rVV10": 1.543, "rev-vdW-DF2": 1.507, "RPBE": 1.513}, "adsorption energy": {"r²SCAN+rVV10": -3.762, "rev-vdW-DF2": -4.813, "RPBE": -3.66}, "adsorption energy in the rearranged structure": {"r²SCAN+rVV10": -4.44}}, "agreement_between_methods": ["The barrier for hopping spans 0.036 eV among these 3 methods, or 2% of their mean size.", "The adsorption energy spans 1.153 eV among these 3 methods, or 28% of their mean size.", "They agree on the sign of each energy that more than one of them gives."], "routes_in_r²SCAN+rVV10": {"barrier for hopping, in the easiest direction": "Routes of this height span the whole plane. On the corrected potential one of them has 5 moves, of 1.5, 0.0, 1.5, 0.2 and 0.2 Å, and advances by (2.6, 1.5) Å. A move of under 0.3 Å is the surface's own rearrangement, such as a dimer's flip. At its highest saddle it is mostly the surface's atoms that move."}, "sites_and_saddles_in_r²SCAN+rVV10": {"lowest site": {"nearest_neighbours_A": "1 H at 1.78, 1 N at 1.86, 1 N at 2.00, 1 N at 2.01, 2 H at 2.56, 1 Ti at 2.58, 1 Ti at 2.69, 1 Ti at 2.78", "height_over_the_clean_slab's_outermost_atom_A": -0.03, "most_displaced_atom_of_the_slab": "H, by 2.49 Å, with its neighbours 1 Mo at 1.78 Å", "adatom's_Bader_charge_e": 1.45, "adatom's_Hirshfeld_moment_muB": 0.0, "change_in_the_work_function_eV": 0.63, "atoms_around_the_adatom_A": "Mo 0.00 0.00 0.00; H -0.79 -0.29 1.57; N 0.89 -1.38 -0.87; N 0.88 1.60 -0.81; N -1.83 0.15 -0.80; H 1.45 2.11 -0.12; H -2.56 0.11 -0.08; Ti -0.87 -1.35 -2.02; Ti -0.88 1.61 -1.97; Ti 1.79 0.13 -2.13; N -0.03 0.15 -3.30; H -1.77 -2.84 0.03; H 3.48 0.12 0.02; N -1.76 -2.86 -0.98; N 3.45 0.15 -0.99; H -1.80 3.17 0.04; N -1.75 3.14 -0.97; Ti 1.67 -2.78 -1.99; Ti -3.47 0.14 -2.08; Ti 1.71 3.14 -2.10"}, "saddle of the hop": {"energy_over_the_lowest_site_eV": 1.543, "nearest_neighbours_A": "1 H at 1.86, 1 N at 1.95, 2 N at 1.96, 2 H at 2.54, 2 Ti at 2.58, 1 Ti at 2.83", "height_over_the_clean_slab's_outermost_atom_A": -0.07, "most_displaced_atom_of_the_slab": "H, by 0.77 Å", "adatom's_Bader_charge_e": 1.06, "adatom's_Hirshfeld_moment_muB": 0.0, "change_in_the_work_function_eV": 0.32, "adatom's_rough_share_of_the_motion_along_the_path": 0.07, "atoms_around_the_adatom_A": "Mo 0.00 0.00 0.00; H 0.89 1.55 0.50; N 0.89 1.54 -0.79; N -1.81 -0.13 -0.74; N 0.79 -1.64 -0.74; H -2.52 -0.31 -0.01; H 0.99 -2.34 -0.01; Ti -0.90 1.40 -1.97; Ti 1.66 -0.07 -1.97; Ti -0.96 -1.66 -2.08; N -0.06 -0.11 -3.26; H -1.81 2.95 0.07; H 3.46 -0.09 0.07; N -1.78 2.89 -0.94; N 3.40 -0.10 -0.94; H -1.82 -3.15 0.07; N -1.79 -3.11 -0.94; Ti 1.63 2.83 -1.97; Ti -3.54 -0.10 -2.06; Ti 1.69 -3.11 -2.06"}, "rearranged structure": {"energy_over_the_lowest_site_eV": -0.678, "nearest_neighbours_A": "1 H at 1.75, 1 H at 1.77, 1 N at 1.87, 1 N at 1.88, 1 N at 2.07, 1 H at 2.59, 1 Ti at 2.75, 1 Ti at 2.80, 1 Ti at 2.81", "height_over_the_clean_slab's_outermost_atom_A": 0.03, "most_displaced_atom_of_the_slab": "H, by 2.70 Å, with its neighbours 1 Mo at 1.77 Å", "adatom's_Bader_charge_e": 1.81, "adatom's_Hirshfeld_moment_muB": 0.0, "change_in_the_work_function_eV": 1.37, "atoms_around_the_adatom_A": "Mo 0.00 0.00 0.00; H -0.55 0.98 1.35; H 0.47 -0.83 1.49; N -1.62 -0.09 -0.93; N 0.89 1.36 -0.93; N 0.93 -1.62 -0.89; H 1.28 -2.24 -0.16; Ti -0.82 1.42 -2.22; Ti 1.83 -0.15 -2.12; Ti -0.78 -1.66 -2.13; H -1.56 2.71 -0.06; N 0.09 -0.16 -3.37; N -1.66 2.88 -1.06; H -1.60 -3.12 -0.02; H 3.51 -0.17 -0.02; N -1.64 -3.15 -1.04; N 3.55 -0.16 -1.04; Ti 1.76 2.74 -2.05; Ti -3.25 -0.16 -2.05; Ti 1.80 -3.11 -2.13"}}, "in_the_other_searches": {"rev-vdW-DF2": {"lowest site": {"nearest_neighbours_A": "1 H at 1.79, 1 N at 1.86, 1 N at 1.99, 1 N at 2.00, 1 H at 2.56, 1 H at 2.58, 1 Ti at 2.62, 1 Ti at 2.72, 1 Ti at 2.79", "size_of_the_adatom's_moment_muB": 0.0}, "saddle of the easiest hop": {"nearest_neighbours_A": "1 H at 1.80, 1 N at 1.84, 1 N at 2.04, 1 N at 2.05, 1 H at 2.55, 1 H at 2.56, 1 Ti at 2.57", "size_of_the_adatom's_moment_muB": 1.3}}}, "clean_surface": {"work_function_eV": {"r²SCAN+rVV10": 2.51, "rev-vdW-DF2": 2.86, "RPBE": 2.53}, "top_layer's_d_band_centre_from_the_Fermi_level_eV": {"r²SCAN+rVV10": {"Ti": 1.07}}}, "free_atom": {"moment_muB": {"r²SCAN+rVV10": 6.0, "rev-vdW-DF2": 6.0, "RPBE": 6.0}}, "notes_on_the_results": {"doubts": ["The search in rev-vdW-DF2 ended with a site or path that DFT hadn't converged and that might change a barrier.", "r²SCAN+rVV10 converged on a lower minimum than the one given, which the search's last paths don't include, so it may have missed a lower site.", "The search met a structure in which the atom has gone beneath the surface, or displaced or reacted with its atoms, and which is 0.68 eV lower in r²SCAN+rVV10 and 0.90 eV lower in rev-vdW-DF2. So any barriers are those of a metastable adatom, and the barrier to that structure, which wasn't calculated, may be lower.", "In r²SCAN+rVV10 and rev-vdW-DF2 a path between sites that is lower than the hop leads down into a rearranged structure, on the corrected potential. It wasn't counted as a hop, so the atom may well sink or react before it hops, and no rates are given.", "At the lowest site one N–H bond has gone from 1.01 to 3.16 Å, with that H 1.78 Å from the adatom. So the adsorption energy includes a partial or whole reaction with the surface, and a hop may break and remake such bonds. Routes on which the atom carries that H away weren't counted, and may be far easier."]}, "run_times": ["r²SCAN+rVV10 relaxation of a clean slab (120 atoms): 717 s on 16 vCPUs (AMD EPYC).", "search for sites and paths on the learned potential PET-MAD-S v1.6.0 (121 atoms): 1,958 s on 8 vCPUs (AMD EPYC).", "r²SCAN+rVV10 single points that steer the search in the DFT code, 17 runs (121 atoms): 162 to 770 s each on 16 vCPUs (AMD EPYC, Intel Xeon).", "search for sites and paths on the learned potential PET-MAD-S v1.6.0, corrected to the DFT points so far (121 atoms): 10,089 s on 8 vCPUs (AMD EPYC).", "search for sites and paths on the learned potential PET-MAD-S v1.6.0, corrected to the DFT points so far, 16 runs (121 atoms): 1,510 to 16,890 s each on 16 vCPUs (AMD EPYC, Intel Xeon).", "r²SCAN+rVV10 points that settle a minimum, and its search for lower states, in the DFT code, 4 runs (121 atoms): 951 to 2,780 s each on 16 vCPUs (AMD EPYC).", "r²SCAN+rVV10 points that settle a saddle, and its search for lower states, in the DFT code, 7 runs (121 atoms): 744 to 2,816 s each on 16 vCPUs (AMD EPYC).", "r²SCAN+rVV10 points that settle a saddle, and its search for lower states, in the DFT code (121 atoms): 4,497 s on 32 vCPUs (AMD EPYC).", "search for sites between the caps, on the learned potential PET-MAD-S v1.6.0 (121 atoms): 105 s on 16 vCPUs (AMD EPYC).", "search for sites between the caps, on the learned potential PET-OMAD-S v1.0.0 (121 atoms): 50 s on 16 vCPUs (Intel Xeon).", "r²SCAN+rVV10 single point of a clean slab, with the search for lower states, in the DFT code (120 atoms): 526 s on 16 vCPUs (AMD EPYC).", "r²SCAN+rVV10 states of a free atom in the DFT code (1 atoms): 34 s on 8 vCPUs (AMD EPYC).", "rev-vdW-DF2 relaxation of a clean slab, 2 runs (120 atoms): 29 to 290 s each on 16 vCPUs (AMD EPYC).", "rev-vdW-DF2 single point of a clean slab, with the search for lower states, in the DFT code (120 atoms): 359 s on 16 vCPUs (AMD EPYC).", "rev-vdW-DF2 states of a free atom in the DFT code (1 atoms): 24 s on 8 vCPUs (AMD EPYC).", "rev-vdW-DF2 points that settle a minimum, and its search for lower states, in the DFT code, 7 runs (121 atoms): 489 to 1,794 s each on 16 vCPUs (AMD EPYC, Intel Xeon).", "rev-vdW-DF2 points that settle a saddle, and its search for lower states, in the DFT code, 13 runs (121 atoms): 372 to 2,396 s each on 16 vCPUs (AMD EPYC, Intel Xeon, Intel Xeon 6975P-C).", "rev-vdW-DF2 single points that steer the search in the DFT code, 51 runs (121 atoms): 96 to 1,483 s each on 16 vCPUs (AMD EPYC, AMD EPYC 9755, AMD EPYC 9R45, Intel Xeon, Intel Xeon 6975P-C).", "RPBE relaxation of a clean slab, 2 runs (120 atoms): 26 to 281 s each on 16 vCPUs (AMD EPYC).", "RPBE single point of a clean slab, with the search for lower states, in the DFT code (120 atoms): 257 s on 16 vCPUs (AMD EPYC).", "RPBE states of a free atom in the DFT code (1 atoms): 12 s on 8 vCPUs (AMD EPYC).", "RPBE points that settle a minimum, and its search for lower states, in the DFT code (121 atoms): 709 s on 16 vCPUs (Intel Xeon).", "RPBE points that settle a saddle, and its search for lower states, in the DFT code, 2 runs (121 atoms): 1,027 to 1,117 s each on 16 vCPUs (Intel Xeon)."]}